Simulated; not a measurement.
{"material": "Fm-3m Cu(110) on I-43m Pd₁₆S₇(110)", "family": "joints between two conductors", "design": {"substrate": "Pd16S7", "film": "Cu", "fit": 1}, "method": "One abrupt interface between two stoichiometric slabs in vacuum, at 0 K, with the film strained to the substrate. Indices are on the axes of each space group's standard setting. Each crystal was relaxed beforehand in r²SCAN+rVV10 in VASP. The learned potential PET-MAD ranked its faces and endings, and with D3 chose the arrangement, and but for magnetic metals and some other magnets set the film's thinning and inner displacements and each slab's far face, which DFT holds as they are. r²SCAN+rVV10 in our DFT code (PAW, 480 eV, dipole correction) relaxed up to 6 Å on each side of the interface, and the same atoms of each slab alone, for up to three pairs of endings. The values are those of the pair with the highest work of separation less the cost of its two cuts, which is the potential's less what the bare slabs gain in DFT.", "check_against_measurements": {"summary": "The works were compared with published values for 30 pairs. The 6 pairs of solid elements, whose values rest on estimated surface energies, were 0.27 J/m² off (root mean square), but the 24 of a metal on a carbide, nitride or boride, mostly measured as liquid drops and then raised by 28% (the median by which the solid metals' calculated surface energies exceed their liquids' measured surface tensions), were 1.3 J/m² too high on average, and their differences hardly beat predicting none (1.15 against 1.26 J/m²). The work functions of 41 faces, nearly all of elements, were 0.31 eV off, and 0.11 eV too low on average. Works between other compounds, and the distance, are unchecked. About a fifth of the library was added after this comparison: most of its magnets, ordered alloys and semimetals, every crystal of over 24 atoms, and those with Pr, Nd or a noble gas.", "properties": {"work of separation": {"bar": "missed, with an error in a change of 1.18 J/m², against a bar of 0.45 and 1.44 for predicting no change", "least_change_taken_as_resolved": "1.45 J/m²"}, "contact potential": {"bar": "missed, with an error in a change of 0.41 eV, against a bar of 0.30 and 0.82 for predicting no change", "least_change_taken_as_resolved": "0.45 eV"}}}, "warnings": ["Nothing tests how far the two crystals would react in time, or whether this interface could be grown. Other faces, endings or oxygen contents can give very different values."], "substrate": {"formula": "Pd16S7", "space_group": "I-43m", "lattice_lengths_A": [8.956, 8.956, 8.956], "face": "(110)", "cells_in_the_ending": 1, "outer_planes_before_relaxing": "Pd₃, PdS at 0.6 Å, Pd₂ at 1.1 Å, S₂ at 1.7 Å", "on_the_relaxed_bare_face": "each element's outermost atom lies at a depth of 0.0 Å for Pd and 0.2 Å for S", "bare_work_function_eV": 4.88}, "film": {"formula": "Cu", "space_group": "Fm-3m", "lattice_lengths_A": [3.569, 3.569, 3.569], "face": "(110)", "cells_in_the_ending": 1, "outer_planes_before_relaxing": "Cu, Cu at 1.3 Å, Cu at 2.5 Å", "note": "The lattice lengths are the unstrained crystal's, and the bare levels the strained film's.", "bare_work_function_eV": 4.45}, "fit": "6 cells of Cu(110) on 1 of Pd₁₆S₇(110), with [1-10] along [1-1-1], in 56.7 Å² and 106 atoms; the film is strained by +2.4% and +2.4% in the plane and −1.4% along its normal", "values": {"work_of_separation_J_per_m2": 3.16, "shortest_distance_across_A": 2.21, "contact_potential_eV": -0.43}, "standard_errors": {}, "definitions": {"work_of_separation_J_per_m2": "The energy to part the interface into two relaxed slabs, with the film still strained.", "shortest_distance_across_A": "The shortest distance between an atom of the substrate and one of the film.", "contact_potential_eV": "The film's work function less the substrate's, on the bare faces that join."}, "search": ["the learned potential PET-MAD, with D3's dispersion, relaxed 32 placings of 2 pairs of endings, and has a work of separation of 3.42 J/m² for this one", "Pd₁₆S₇ ends, before relaxing and in one cell of its face, in Pd₃, PdS at 0.6 Å, Pd₂ at 1.1 Å, S₂ at 1.7 Å"], "other_endings": ["in the same DFT with Pd₁₆S₇ ending in Pd₄S₃, Pd₃ at 1.5 Å, PdS at 2.1 Å, Pd₂ at 2.6 Å, which ranks 0.51 J/m² behind: contact potential −0.97 eV and work of separation 2.67 J/m², with a bare work function of 5.42 eV for Pd₁₆S₇ and Cu–S nearest across (its joined cell's furthest atom, of Pd, moved 0.32 Å)"], "bonding": "shortest distance across 2.21 Å (Cu–S, the film's atom first); contacts within 1.17 times their covalent radii and 0.7 Å of both atoms' shortest: Cu–S 5.3 per nm² at 2.21–2.59 Å, Cu–Pd 37.0 per nm² at 2.43–3.00 Å", "structure": {"cell_A": [[7.756, 0.0, 0.0], [-2.585, 7.313, 0.0], [0.0, 0.0, 38.4]], "symbols": "Pd Pd Pd Pd S S S Pd Pd Pd S Pd Pd Pd S S Pd Pd Pd S Pd Pd Pd Pd Pd Pd Pd S S S Pd Pd Pd S Pd Pd Pd S S Pd Pd Pd S Pd Pd Pd Cu Cu Cu Cu Cu Cu Cu Cu Cu Cu Cu Cu Cu Cu Cu Cu Cu Cu Cu Cu Cu Cu Cu Cu Cu Cu Cu Cu Cu Cu Cu Cu Cu Cu Cu Cu Cu Cu Cu Cu Cu Cu Cu Cu Cu Cu Cu Cu Cu Cu Cu Cu Cu Cu Cu Cu Cu Cu Cu Cu", "substrate_atoms": 46, "positions_from_the_learned_potential_A": [[6.0, 0.08, 7.85], [-1.92, 5.69, 7.84], [1.34, 5.61, 7.68], [4.84, 3.13, 7.68], [2.66, 3.76, 7.47], [-0.24, 7.3, 7.53], [6.96, 2.21, 7.53], [0.66, 0.94, 9.01], [-0.4, 3.87, 9.09], [3.78, 0.91, 9.09], [4.37, 6.18, 9.56], [2.2, 3.11, 9.62], [2.19, 5.79, 10.24], [4.73, 3.99, 10.25], [5.13, 1.8, 10.71], [-0.01, 5.43, 10.72], [2.16, 0.3, 11.25], [-0.43, 2.13, 11.25], [4.74, 6.71, 11.77], [1.77, 2.51, 11.87], [-1.32, 4.56, 12.33], [4.74, 0.27, 12.33], [3.19, 4.5, 12.44], [0.77, 3.66, 13.86], [3.25, 1.91, 13.92], [6.44, 1.85, 13.9], [-0.38, 6.68, 13.88], [0.04, 0.03, 13.87], [4.99, 3.63, 13.9], [1.83, 5.97, 13.95], [3.28, 4.38, 15.48], [4.8, 0.28, 15.6], [-1.32, 4.51, 15.47], [1.78, 2.56, 15.71], [4.76, 6.65, 15.94], [-0.36, 2.13, 16.52], [2.15, 0.41, 16.42], [0.0, 5.56, 16.97], [5.33, 1.67, 17.37], [4.79, 3.81, 17.8], [2.17, 5.67, 17.61], [2.13, 2.94, 17.93], [4.43, 6.05, 18.14], [3.72, 0.67, 18.68], [-0.36, 4.06, 18.62], [0.53, 0.69, 18.65], [2.12, 0.58, 30.93], [3.42, 2.41, 29.84], [2.13, 0.58, 28.54], [3.42, 2.41, 27.33], [2.12, 0.58, 26.11], [3.42, 2.41, 24.88], [2.13, 0.58, 23.61], [3.41, 2.4, 22.44], [2.15, 0.56, 21.0], [3.5, 2.67, 20.05], [-0.46, 4.23, 30.93], [0.83, 6.06, 29.84], [-0.46, 4.24, 28.54], [0.83, 6.07, 27.33], [-0.46, 4.24, 26.11], [0.83, 6.07, 24.87], [-0.47, 4.23, 23.66], [0.83, 6.08, 22.43], [-0.49, 4.17, 21.23], [0.81, 5.88, 20.0], [7.29, 0.58, 30.93], [0.83, 2.41, 29.84], [7.3, 0.58, 28.54], [0.83, 2.41, 27.33], [7.29, 0.58, 26.11], [0.83, 2.4, 24.91], [7.3, 0.58, 23.64], [0.84, 2.39, 22.5], [7.35, 0.58, 21.15], [0.96, 2.55, 20.16], [4.71, 4.23, 30.93], [-1.75, 6.06, 29.84], [4.71, 4.24, 28.54], [-1.75, 6.07, 27.33], [4.71, 4.24, 26.11], [-1.76, 6.07, 24.86], [4.72, 4.23, 23.65], [-1.72, 6.09, 22.4], [4.76, 4.27, 21.23], [-1.73, 5.87, 19.93], [4.71, 0.58, 30.93], [6.0, 2.41, 29.84], [4.71, 0.58, 28.54], [6.0, 2.41, 27.33], [4.71, 0.58, 26.11], [6.0, 2.41, 24.84], [4.71, 0.58, 23.65], [5.99, 2.36, 22.33], [4.65, 0.58, 21.16], [6.02, 2.16, 19.73], [2.12, 4.23, 30.93], [3.42, 6.06, 29.84], [2.13, 4.24, 28.54], [3.42, 6.07, 27.33], [2.12, 4.24, 26.11], [3.42, 6.07, 24.88], [2.12, 4.25, 23.69], [3.44, 6.1, 22.45], [2.17, 4.3, 21.28], [3.32, 6.13, 20.04]], "relaxed_positions_A": [[6.0, 0.08, 7.85], [-1.92, 5.69, 7.84], [1.34, 5.61, 7.68], [4.84, 3.13, 7.68], [2.66, 3.76, 7.47], [-0.24, 7.3, 7.53], [6.96, 2.21, 7.53], [0.66, 0.94, 9.01], [-0.4, 3.87, 9.09], [3.78, 0.91, 9.09], [4.37, 6.18, 9.56], [2.2, 3.11, 9.62], [2.19, 5.79, 10.24], [4.73, 3.99, 10.25], [5.13, 1.8, 10.71], [-0.01, 5.43, 10.72], [2.16, 0.3, 11.25], [-0.43, 2.13, 11.25], [4.74, 6.71, 11.77], [1.77, 2.51, 11.87], [-1.32, 4.56, 12.33], [4.74, 0.27, 12.33], [3.19, 4.5, 12.44], [0.81, 3.65, 13.85], [3.21, 1.93, 13.92], [6.45, 1.84, 13.89], [-0.37, 6.67, 13.87], [0.03, 0.01, 13.86], [5.0, 3.64, 13.9], [1.83, 5.97, 13.95], [3.26, 4.38, 15.44], [4.8, 0.27, 15.57], [-1.31, 4.53, 15.46], [1.75, 2.52, 15.73], [4.75, 6.65, 15.95], [-0.39, 2.12, 16.52], [2.14, 0.37, 16.44], [0.05, 5.53, 16.97], [5.28, 1.65, 17.35], [4.79, 3.81, 17.78], [2.2, 5.68, 17.63], [2.16, 2.97, 17.94], [4.46, 6.04, 18.13], [3.68, 0.66, 18.69], [-0.38, 4.05, 18.63], [0.48, 0.71, 18.7], [2.13, 0.59, 30.98], [3.42, 2.42, 29.89], [2.13, 0.59, 28.59], [3.42, 2.42, 27.38], [2.13, 0.59, 26.16], [3.42, 2.41, 24.91], [2.13, 0.59, 23.64], [3.41, 2.41, 22.45], [2.15, 0.56, 21.02], [3.51, 2.66, 20.06], [-0.46, 4.24, 30.98], [0.84, 6.07, 29.89], [-0.46, 4.25, 28.59], [0.83, 6.07, 27.38], [-0.46, 4.25, 26.16], [0.83, 6.08, 24.91], [-0.47, 4.24, 23.68], [0.83, 6.08, 22.43], [-0.49, 4.17, 21.24], [0.84, 5.88, 20.02], [7.3, 0.59, 30.98], [0.84, 2.42, 29.89], [7.3, 0.59, 28.59], [0.83, 2.42, 27.38], [7.3, 0.59, 26.16], [0.84, 2.41, 24.93], [7.31, 0.59, 23.68], [0.84, 2.41, 22.5], [7.36, 0.6, 21.17], [1.0, 2.59, 20.15], [4.71, 4.24, 30.98], [-1.75, 6.07, 29.89], [4.72, 4.25, 28.59], [-1.75, 6.07, 27.38], [4.71, 4.25, 26.16], [-1.75, 6.08, 24.89], [4.72, 4.24, 23.68], [-1.72, 6.09, 22.4], [4.77, 4.27, 21.23], [-1.71, 5.89, 19.94], [4.71, 0.59, 30.98], [6.01, 2.42, 29.89], [4.72, 0.59, 28.59], [6.01, 2.42, 27.38], [4.71, 0.59, 26.16], [6.0, 2.41, 24.88], [4.71, 0.59, 23.66], [5.99, 2.37, 22.36], [4.66, 0.59, 21.15], [6.01, 2.21, 19.78], [2.13, 4.24, 30.98], [3.42, 6.07, 29.89], [2.13, 4.25, 28.59], [3.42, 6.07, 27.38], [2.13, 4.25, 26.16], [3.42, 6.08, 24.91], [2.12, 4.25, 23.71], [3.45, 6.12, 22.46], [2.2, 4.31, 21.29], [3.36, 6.14, 20.04]], "largest_force_eV_per_A": 0.019}, "run_times": ["structure search with the learned potential PET-MAD and D3 (106 atoms): 240 s on 16 vCPUs (AMD EPYC).", "r²SCAN+rVV10 relaxation of a slab in our DFT code, 5 runs (46 to 106 atoms): 52 to 240 s each on 16 vCPUs (AMD EPYC, Intel Xeon).", "r²SCAN+rVV10 single point of a slab in our DFT code, 5 runs (46 to 106 atoms): 34 to 257 s each on 16 vCPUs (AMD EPYC)."]}